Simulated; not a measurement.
{"formula": "Co3Ni4Rh2", "space_group": "C2/m", "property": "plasma frequency and Fermi velocity", "method": {"name": "r²SCAN", "program": "The DFT code and BoltzTraP2 26.3.1", "known_error": "In our tests on 28 metals, its plasma frequencies missed the measured ones by 13% in the median and were mostly too high, most of all in the magnets Fe and FeSn, at 1.7 and 2.6 times the measured."}, "notes": ["BoltzTraP2 interpolated the bands from 11644 irreducible k-points. The sums over the Fermi surface are at 300 K, without spin–orbit coupling. The plasma frequency is Drude's, unscreened. All electrons are taken to have one mean free path λ, which isn't calculated. Correlations that make electrons heavier are left out.", "These are the figures of the magnetic order that is given, and can change much with that order.", "The remaining notes are on the crystal's structure and ground state.", "r²SCAN puts the magnetic metals Cr, Fe and Co too low in energy beside many of their compounds, so one that has been made can seem unstable, most of all where that element is among its competing phases.", "r²SCAN can give a metal moments that are too large, or that the real one lacks, and can choose the wrong order."], "caution": "The crystal's structure or ground state is in some doubt; see the notes after the results.", "structure": {"cell": {"a": 8.07, "b": 3.59, "c": 7.606, "beta": 109.92}, "sites": [["Co", "2a", 0, 0, 0], ["Co", "4i", 0.3393, 0, 0.4473], ["Ni", "4i", 0.0004, 0, 0.3357], ["Ni", "4i", 0.3324, 0, 0.1115], ["Rh", "4i", 0.3318, 0, 0.7741]], "relaxed_in": "r²SCAN", "starting_structure": "a calculated one from the Alexandria database"}, "values": {"plasma_frequency_eV": 5.17, "rms_fermi_velocity_1e5_m_per_s": 3.79, "resistivity_times_mean_free_path_1e-16_ohm_m2": 9.55, "lowest_plasma_frequency_eV": 4.94, "highest_plasma_frequency_eV": 5.49, "resistivity_times_mean_free_path_along_best_axis_1e-16_ohm_m2": 9.07, "resistivity_times_mean_free_path_along_worst_axis_1e-16_ohm_m2": 10.6, "spin_polarisation_of_current_percent": 53}, "ground_state": {"method": "r²SCAN", "program": "dft", "energy_above_hull_meV_per_atom": 20, "magnetic_order": "ferromagnetic"}, "notes_on_the_results": {"notes": ["The plasma frequency is 5.49 eV at 8° from [10−1], 5.07 at 11° from [101] and 4.94 along b, with a root mean square of 5.17.", "The resistivity times λ is 9.07 × 10⁻¹⁶ Ω m² at 8° from a, 9.18 along b and 10.6 at 8° from the normal to the ab plane, with a harmonic mean of 9.55.", "The mean plasma frequency is 4.53 eV for the majority spin and 2.50 eV for the minority spin, which add in squares. In these sums the two spins have 0.13 and 0.69 states per eV and atom, with root-mean-square velocities of 8.34 and 2.00 × 10⁵ m/s. With one relaxation time, the current's spin polarisation is 53%, in favour of the majority spin.", "The remaining notes are on the crystal's structure and ground state.", "The ground state leaves out spin–orbit coupling, which is strong on Rh, and can change or remove the moments, and with them the order and any gap."]}, "run_times": {"this_property": ["r²SCAN single point with band energies, 49 runs (9 atoms, 864 k-points, spin-polarised): from 24 s (bands at 415 k-points) to 62 s (bands at 353 k-points) on 16 vCPUs (AMD EPYC), summing to 28 min.", "BoltzTraP2, band interpolation and Boltzmann transport, 3 runs (9 atoms): from 40 s (18 bands, 184 irreducible k-points) to 57 s (19 bands, 1,412 irreducible k-points) on 4 vCPUs (AMD EPYC), summing to 2.3 min.", "BoltzTraP2, band interpolation and Boltzmann transport, 2 runs (9 atoms, 19 bands): 95 s (4,147 irreducible k-points) and 7.5 min (11,644 irreducible k-points) on 32 vCPUs.", "Together these used 12 vCPU-hours."]}}